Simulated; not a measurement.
{"formula": "BaFeOsO6", "space_group": "P312", "property": "effective masses", "method": {"name": "r²SCAN+U without spin–orbit coupling or phonons, as the bare bands' conductivity masses, averaged over each edge's carriers at 300 K", "program": "The DFT code and BoltzTraP2 26.3.1"}, "notes": ["A carrier's mass is the harmonic mean over directions.", "The distance to the next band is the least at one k-point, among the states within 0.1 eV of the edge.", "The moments are held in their order, which a real crystal may have lost at 300 K. Another order, even of nearly the same energy, can halve or double a heavy mass.", "Values are capped at 50 mₑ. A heavier mass is only rough, and the interpolation's noise can make it far too light.", "These masses can depend strongly on the U, and with the same U two codes differed by a quarter in one of our tests. Real carriers in such a crystal may hop as small polarons, which are left out.", "The remaining notes are on the crystal's structure and ground state.", "With spin–orbit coupling a gap in r²SCAN+U is usually too narrow, so it needn't be nearer the real one than the gap without.", "The magnetic orders were compared without spin–orbit coupling, which is strong on Os, and can change which is lowest.", "r²SCAN+U can choose the wrong magnetic order, or give one to a crystal that really has none."], "caution": "Some of these results are doubtful; see the notes after them.", "structure": {"cell": {"a": 5.267, "c": 5.57}, "sites": [["Ba", "1a", 0, 0, 0], ["Fe", "1d", "1/3", "2/3", 0.5], ["Os", "1f", "2/3", "1/3", 0.5], ["O", "6l", 0.411, 0.017, 0.696]], "relaxed_in": "r²SCAN+U (U = 2.5 eV on Fe)", "starting_structure": "a calculated one from the Alexandria database"}, "values": {"electron_mass_mₑ": 2.0, "electron_masses_by_direction_mₑ": {"in the ab plane": 1.4, "along c": "over 50"}, "electron_density_of_states_mass_mₑ": 3.7, "effective_density_of_conduction_states_at_300_K_per_cm3": 1.8e+20, "distance_to_the_next_conduction_band_of_its_spin_eV": 0.54, "hole_mass_mₑ": 6.0, "hole_masses_by_direction_mₑ": {"in the ab plane": 4.1, "along c": "over 50"}, "hole_density_of_states_mass_mₑ": 7.2, "effective_density_of_valence_states_at_300_K_per_cm3": 4.9e+20, "distance_to_the_next_valence_band_of_its_spin_eV": 0.69}, "ground_state": {"method": "r²SCAN+U", "program": "dft", "energy_above_hull_meV_per_atom": 38, "magnetic_order": "antiferromagnetic"}, "notes_on_the_results": {"notes": ["Spin–orbit coupling, which is left out, takes much of r²SCAN+U's gap, so the real masses may be far from these, and even several times lighter.", "Electrons: 1.36 mₑ in the ab plane and 52 along c, with a harmonic mean of 2.02. Their density-of-states mass, with all bands and valleys, is 3.70 mₑ. At the edge's own wavevector, the next band of its spin lies 0.78 eV higher. Among the states within 0.1 eV of the edge, that vertical distance falls to about 0.54 eV.", "Holes: 4.09 mₑ in the ab plane and 76 along c, with a harmonic mean of 5.97. Their density-of-states mass, with all bands and valleys, is 7.24 mₑ. At the edge's own wavevector, the next band of its spin lies 0.75 eV lower. Among the states within 0.1 eV of the edge, that vertical distance falls to about 0.69 eV.", "The gap of these bands, 0.14 eV, is well under HSE06's, 1.18, but HSE06 can overstate the gaps of such compounds, so either may be the nearer.", "The real crystal may be a metal, without these band edges.", "The magnetic cell is twice as large as the crystal's primitive cell. That folds the bands, so the next band can be the same one, brought from another wavevector.", "The remaining notes are on the crystal's structure and ground state.", "The crystal has moments on Os, which has no U, and in our tests on such compounds so narrow a gap in r²SCAN+U was typically a seventh of HSE06's."], "on_the_method": {"known_error": "We have no test on magnets or on bands as narrow as its holes', whose masses depend strongly on the functional and the U, and whose real carriers often hop as small polarons."}}, "run_times": {"this_property": ["r²SCAN+U single point with band energies, 6 runs (18 atoms, 500 k-points, spin-polarised): from 8 s (bands at 2 k-points) to 3.2 min (bands at 320 k-points) on 16 vCPUs, summing to 6.9 min.", "BoltzTraP2, band interpolation and Boltzmann transport (18 atoms, 6 bands, 153 irreducible k-points): 4 s on 4 vCPUs (AMD EPYC).", "Together these used 1.8 vCPU-hours."]}}